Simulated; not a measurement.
{"formula": "GdCoC2", "space_group": "Amm2", "property": "orbital make-up of the electronic states", "method": {"name": "r²SCAN, with Löwdin's projections of the states", "program": "our DFT code", "known_error": "In our tests on 61 crystals, our DFT code and VASP agreed within 0.05 eV on a centre and 1 point on a share nine times in ten, but another choice of orbitals often changes a share by 10 to 60% of itself, and typically moves a centre by 0.1 eV, or by 0.3 for an early metal's d and 0.7 for a metal's p."}, "notes": ["Our DFT code projects the states on free atoms' orbitals, made orthogonal by Löwdin's method, and our own script averages over energy, so counts and shares are approximate.", "A shell's centre is the mean energy of the middle 80% of its filled states, over all its element's atoms, and its marks are the means around their 10% and 90% points. Its count includes its share of the bonds, so a formally empty shell has one too.", "r²SCAN puts Gd's filled 4f states about 3 eV too high, and its empty ones too low.", "Energies are from the Fermi level, and states are counted down to −12 eV, or −17 for Gd 5d and C 2p. A shell may have gaps between its marks, so its centre is a mean and needn't be a level. Weight in a distant band can pull a mark far out, and the centre too.", "Densities of states are of both spins, and are converged to about 5%, except beside narrow peaks and in dips. Those at the Fermi level are averaged over about 0.1 eV, so beside a steep edge they take in its tail.", "The rest of the states lies in shells that aren't named, such as most elements' outer s, or in no orbital, as between the atoms. Most metals' empty p shells aren't projected on, so their neighbours' counts and shares take in part of that weight.", "The d shell of Gd is wide enough to take in part of the neighbours' states, so its weight in the filled states and at the Fermi level can be too high.", "These states are calculated without spin–orbit coupling, which would split Gd 4f.", "The remaining notes are on the crystal's structure and ground state.", "The crystal lies 14 meV per atom above another structure of this formula, one built by analogy with a form of SmCoC₂, in space group Cc.", "A real form can lie above another if it is made at high pressure or temperature. DFT can also misrank two forms, as r²SCAN puts rutile above anatase, and hcp Co above bcc.", "r²SCAN puts the magnetic metals Cr, Fe and Co too low in energy beside many of their compounds, so one that has been made can seem unstable, most of all where that element is among its competing phases.", "r²SCAN can choose the wrong magnetic order in a metal."], "caution": "The crystal's structure or ground state is in some doubt; see the notes after the results.", "values": {"filled_shells": {"Gd 5d": {"electrons_per_atom": 2.0, "centre_eV": -3.82, "lower_mark_eV": -10.4, "upper_mark_eV": -0.9}, "Gd 4f": {"electrons_per_atom": 7.1, "centre_eV": -4.85, "lower_mark_eV": -5.1, "upper_mark_eV": -4.6}, "Co 3d": {"electrons_per_atom": 7.8, "centre_eV": -1.8, "lower_mark_eV": -4.6, "upper_mark_eV": -0.5}, "C 2p": {"electrons_per_atom": 3.2, "centre_eV": -5.08, "lower_mark_eV": -9.9, "upper_mark_eV": -1.7}}, "states_at_the_fermi_level_per_eV_per_atom": 0.32, "mean_states_per_eV_per_atom_in_ranges_from_the_fermi_level": {"−1.5 to 0 eV": 0.73, "−0.3 to 0 eV": 0.37, "0 to 0.3 eV": 0.3, "0 to 1.5 eV": 0.31}, "shares_at_the_fermi_level_percent": {"Co 3d": 56, "C 2p": 18, "Gd 5d": 18, "Gd 4f": 2, "the rest": 6}, "states_at_the_fermi_level_per_eV_per_atom_of_its_element": {"Gd 5d": 0.23, "Gd 4f": 0.023, "Co 3d": 0.72, "C 2p": 0.12}}, "structure": {"cell": {"a": 3.645, "b": 4.481, "c": 5.994}, "sites": [["Gd", "2a", 0, 0, 0], ["Co", "2b", 0.5, 0, 0.3851], ["C", "4e", 0.5, 0.1534, 0.6924]], "relaxed_in": "r²SCAN", "starting_structure": "a calculated one from the Materials Project"}, "ground_state": {"method": "r²SCAN", "program": "our DFT code", "energy_above_hull_meV_per_atom": 14, "magnetic_order": "ferromagnetic", "kind_of_order_is_decided_in_this_method": false}, "notes_on_the_results": {"notes": ["Within 1.5 eV of the Fermi level the density of states, per eV and atom and averaged over about 0.1 eV, is highest (1.12) at −1.10 eV. It stays above half of that from −2.83 to −0.33 eV, which reaches beyond those 1.5 eV. Within 1.5 eV of the Fermi level it is lowest (0.26) at +1.45 eV.", "The remaining notes are on the crystal's structure and ground state.", "The magnetic order is undecided, since the lowest states are too close to rank with confidence."]}, "run_times": {"this_property": ["Our DFT code, r²SCAN single point with density of states (4 atoms, 10×10×10 k-mesh, 18×18×18 k-mesh for the density of states, spin-polarised): 42 s on 16 vCPUs (AMD EPYC)."]}}